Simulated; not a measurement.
{"formula": "TaCu2Zn", "space_group": "P4mm", "property": "orbital make-up of the electronic states", "method": {"name": "r²SCAN, with Löwdin's projections of the states", "program": "our DFT code", "known_error": "In our tests on 61 crystals, our DFT code and VASP agreed within 0.05 eV on a centre and 1 point on a share nine times in ten, but another choice of orbitals often changes a share by 10 to 60% of itself, and typically moves a centre by 0.1 eV, or by 0.3 for an early metal's d and 0.7 for a metal's p."}, "notes": ["Our DFT code projects the states on free atoms' orbitals, made orthogonal by Löwdin's method, and our own script averages over energy, so counts and shares are approximate.", "A shell's centre is the mean energy of the middle 80% of its filled states, over all its element's atoms, and its marks are the means around their 10% and 90% points. Its count includes its share of the bonds, so a formally empty shell has one too.", "In our tests against measurement (in arXiv:1505.05245 and arXiv:2007.11150), r²SCAN put the d states of Zn and Cd 1.6 to 3.2 eV too high.", "Energies are from the Fermi level, and states are counted down to −12 eV, or −17 for Ta 5d and Zn 3d. A shell may have gaps between its marks, so its centre is a mean and needn't be a level. Weight in a distant band can pull a mark far out, and the centre too.", "Densities of states are of both spins, and are converged to about 5%, except beside narrow peaks and in dips. Those at the Fermi level are averaged over about 0.1 eV, so beside a steep edge they take in its tail.", "The rest of the states lies in shells that aren't named, such as most elements' outer s, or in no orbital, as between the atoms. Most metals' empty p shells aren't projected on, so their neighbours' counts and shares take in part of that weight.", "These states are calculated without spin–orbit coupling, which would split Ta 5d."], "values": {"filled_shells": {"Ta 5d": {"electrons_per_atom": 4.4, "centre_eV": -2.16, "lower_mark_eV": -5.2, "upper_mark_eV": -0.3}, "Cu 3d": {"electrons_per_atom": 9.7, "centre_eV": -3.16, "lower_mark_eV": -4.4, "upper_mark_eV": -2.0}, "Zn 3d": {"electrons_per_atom": 9.9, "centre_eV": -7.45, "lower_mark_eV": -7.8, "upper_mark_eV": -6.9}}, "states_at_the_fermi_level_per_eV_per_atom": 0.49, "mean_states_per_eV_per_atom_in_ranges_from_the_fermi_level": {"−1.5 to 0 eV": 0.61, "−0.3 to 0 eV": 0.62, "0 to 0.3 eV": 0.45, "0 to 1.5 eV": 0.35}, "shares_at_the_fermi_level_percent": {"Ta 5d": 55, "Cu 3d": 13, "Zn 3d": 1, "the rest": 31}, "states_at_the_fermi_level_per_eV_per_atom_of_its_element": {"Ta 5d": 1.08, "Cu 3d": 0.13, "Zn 3d": 0.019}}, "structure": {"cell": {"a": 2.847, "c": 6.718}, "sites": [["Ta", "1a", 0, 0, 0], ["Cu", "1a", 0, 0, 0.4854], ["Cu", "1b", 0.5, 0.5, 0.2695], ["Zn", "1b", 0.5, 0.5, 0.7102]], "relaxed_in": "r²SCAN", "starting_structure": "a calculated one from the Alexandria database"}, "ground_state": {"method": "r²SCAN", "program": "our DFT code", "energy_above_hull_meV_per_atom": 90, "magnetic_order": "none"}, "notes_on_the_results": {"notes": ["Within 1.5 eV of the Fermi level the density of states, per eV and atom and averaged over about 0.1 eV, is highest (0.81) at the lower end of that range. Within 1.5 eV of the Fermi level it is lowest (0.23) at the upper end of that range."]}, "run_times": {"this_property": ["Our DFT code, r²SCAN single point with density of states (4 atoms, 864 k-points, 5,290-point k-mesh for the density of states): 79 s on 4 vCPUs (Intel Xeon)."]}}